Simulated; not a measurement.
{"formula": "Au4BiSb", "space_group": "F-43m", "property": "orbital make-up of the electronic states", "method": {"name": "r²SCAN, with Löwdin's projections of the states", "program": "our DFT code", "known_error": "In our tests on 61 crystals, our DFT code and VASP agreed within 0.05 eV on a centre and 1 point on a share nine times in ten, but another choice of orbitals often changes a share by 10 to 60% of itself, and typically moves a centre by 0.1 eV, or by 0.3 for an early metal's d and 0.7 for a metal's p."}, "notes": ["Our DFT code projects the states on free atoms' orbitals, made orthogonal by Löwdin's method, and our own script averages over energy, so counts and shares are approximate.", "A shell's centre is the mean energy of the middle 80% of its filled states, over all its element's atoms, and its marks are the means around their 10% and 90% points. Its count includes its share of the bonds, so a formally empty shell has one too.", "Energies are from the Fermi level, and states are counted down to −12 eV, or −17 for Bi 6s, Bi 6p, Sb 5s and Sb 5p. A shell may have gaps between its marks, so its centre is a mean and needn't be a level. Weight in a distant band can pull a mark far out, and the centre too.", "Densities of states are of both spins, and are converged to about 5%, except beside narrow peaks and in dips. Those at the Fermi level are averaged over about 0.1 eV, so beside a steep edge they take in its tail.", "The rest of the states lies in shells that aren't named, such as most elements' outer s, or in no orbital, as between the atoms. Most metals' empty p shells aren't projected on, so their neighbours' counts and shares take in part of that weight.", "These states are calculated without spin–orbit coupling, which would split Au 5d, Bi 6p and Sb 5p."], "structure": {"cell": {"a": 7.984}, "sites": [["Au", "16e", 0.625, 0.625, 0.625], ["Bi", "4a", 0, 0, 0], ["Sb", "4c", 0.25, 0.25, 0.25]], "relaxed_in": "r²SCAN", "starting_structure": "a calculated one from the Alexandria database"}, "values": {"filled_shells": {"Au 5d": {"electrons_per_atom": 9.7, "centre_eV": -4.33, "lower_mark_eV": -6.1, "upper_mark_eV": -2.5}, "Bi 6s": {"electrons_per_atom": 2.0, "centre_eV": -10.98, "lower_mark_eV": -12.3, "upper_mark_eV": -4.5}, "Bi 6p": {"electrons_per_atom": 3.0, "centre_eV": -3.46, "lower_mark_eV": -7.4, "upper_mark_eV": -0.6}, "Sb 5s": {"electrons_per_atom": 2.0, "centre_eV": -8.86, "lower_mark_eV": -10.9, "upper_mark_eV": -3.0}, "Sb 5p": {"electrons_per_atom": 3.2, "centre_eV": -3.27, "lower_mark_eV": -6.8, "upper_mark_eV": -0.6}}, "states_at_the_fermi_level_per_eV_per_atom": 0.23, "mean_states_per_eV_per_atom_in_ranges_from_the_fermi_level": {"−1.5 to 0 eV": 0.4, "−0.3 to 0 eV": 0.27, "0 to 0.3 eV": 0.22, "0 to 1.5 eV": 0.31}, "shares_at_the_fermi_level_percent": {"Sb 5p": 31, "Bi 6p": 29, "Au 5d": 12, "Sb 5s": 2, "Bi 6s": 1, "the rest": 25}, "states_at_the_fermi_level_per_eV_per_atom_of_its_element": {"Au 5d": 0.042, "Bi 6s": 0.018, "Bi 6p": 0.4, "Sb 5s": 0.031, "Sb 5p": 0.43}}, "ground_state": {"method": "r²SCAN", "program": "our DFT code", "energy_above_hull_meV_per_atom": 103, "magnetic_order": "none"}, "notes_on_the_results": {"notes": ["Within 1.5 eV of the Fermi level the density of states, per eV and atom and averaged over about 0.1 eV, is highest (1.40) at the lower end of that range. Within 1.5 eV of the Fermi level it is lowest (0.19) at −0.95 eV."]}, "run_times": {"this_property": ["Our DFT code, r²SCAN single point with density of states (6 atoms, 8×8×8 k-mesh, 14×14×14 k-mesh for the density of states): 50 s on 4 vCPUs (Intel Xeon)."]}}